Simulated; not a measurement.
{"formula": "WO3", "space_group": "P2_1/c", "property": "a dopant's or impurity's charge states, levels and formation energy", "of": {"defect": "interstitial Pd"}, "series": ["Guests between the atoms in WO3 (P2_1/c)", "Pd between the atoms in different crystals"], "results": {"r²SCAN": {"method": {"name": "r²SCAN supercell at one k-point, searched from several starting structures in PBEsol, corrected for its size, and set against HSE06's band edges", "program": "VASP 6.6.1 for the supercells and the alignment of the band edges, and our DFT code for the host's permittivities, gap in HSE06 and competing phases, with our own scripts for the search, the relaxations and the size correction", "known_error": "As it's run here, against 10 measured levels of interstitials (all in Si or Ge), this method was 0.08 eV off on average, or 7% of the gap (18% at worst), where guessing mid-gap is 27% off. Any that it didn't find in the gap (2) count as at its edge. That passed our mark. As it's run here, against 33 measured levels of 4d and 5d metals on a site (21 in Si or Ge), this method was 0.18 eV off on average, or 14% of the gap (35% at worst), and mostly too high, where guessing mid-gap is 26% off. Any that it didn't find in the gap (5) count as at its edge. That passed our mark. The tests of the method as it's run here weren't blind: the calculation, and our rules for which values count, were refined after results on those cases had been seen, though nothing was fitted to them. Formation energies were checked only for 8 interstitial 3d metals in Si, and were 0.43 eV (16%) from measured ones on average, and mostly too low.", "formation_energies": "They are VASP's, all lowered by 0.02 eV, which is our DFT code's difference from it on single points at a charge of +4, each with its own elements. That is because VASP's PAW files here are lighter."}, "values": {"host_band_gap_in_HSE06_eV": 3.1, "stable_charges": [4, 3, 2, 1, 0], "further_charges_may_be_stable": true, "transition_levels": [{"charges": "+4/+3", "above_valence_band_eV": 1.73, "below_conduction_band_eV": 1.38}, {"charges": "+3/+2", "above_valence_band_eV": 1.92, "below_conduction_band_eV": 1.19}, {"charges": "+2/+1", "above_valence_band_eV": 2.31, "below_conduction_band_eV": 0.79}, {"charges": "+1/0", "above_valence_band_eV": 3.02, "below_conduction_band_eV": 0.09}], "formation_energy_with_fermi_level_at_valence_band_top_eV": {"+4": -6.4, "+3": -4.67, "+2": -2.76, "+1": -0.45, "0": 2.57}, "formation_energy_with_fermi_level_in_mid_gap_eV": null, "growth_for_these_energies": {"favours_the_defect": "most", "chemical_potentials_from_elements_at_0_K_eV": {"Pd": 0.0}, "in_equilibrium_with": ["elemental Pd"]}, "unpaired_electrons": {"+4": 0, "+3": 1, "+2": 0, "+1": 1, "0": 0}, "capture_of_a_carrier": {"charge_before": 3, "captures": "hole", "zero_phonon_line_eV": 1.73, "relaxation_energy_eV": 1.33, "mean_phonon_energy_meV": 46, "huang_rhys_factor": null, "classical_barrier_to_nonradiative_capture_eV": 0.03, "emission_peak_if_radiative_eV": null, "emission_width_at_300_K_eV": null}}, "bader_charges": {"method": "Bader's partition of r²SCAN's density in our DFT code, on VASP's structures and spins, in units of e. They are usually much smaller than formal charges.", "by_the_cell's_charge": {"+4": {"guest": 1.5, "nearest_neighbours": [{"element": "O", "count": 6, "mean_charge": -1.01, "in_the_perfect_crystal": -1.06}]}, "+3": {"guest": 1.31, "nearest_neighbours": [{"element": "O", "count": 6, "mean_charge": -1.05, "in_the_perfect_crystal": -1.06}]}, "+2": {"guest": 1.0, "nearest_neighbours": [{"element": "O", "count": 4, "mean_charge": -1.06, "in_the_perfect_crystal": -1.05}]}, "+1": {"guest": 0.77, "nearest_neighbours": [{"element": "O", "count": 4, "mean_charge": -1.09, "in_the_perfect_crystal": -1.05}]}, "0": {"guest": 0.6, "nearest_neighbours": [{"element": "O", "count": 3, "mean_charge": -1.11, "in_the_perfect_crystal": -1.08}]}}}, "second_code": {"method": "Our DFT code repeated the stable states in r²SCAN as single points on VASP's structures and spins, with its own PAW files and its own energies of the elements. It then searched each for a lower electronic state, with the spin free and the atoms held. The structures, the band edges, any change in a larger supercell and any hydrogen-like estimate are taken from the first calculation, so those aren't checked.", "levels_above_valence_band": {"(+4/+3)": {"VASP_eV": 1.73, "dft_eV": 1.72, "difference_as_percent_of_the_gap": -0.2}, "(+3/+2)": {"VASP_eV": 1.92, "dft_eV": 1.94, "difference_as_percent_of_the_gap": 0.8}, "(+2/+1)": {"VASP_eV": 2.31, "dft_eV": 2.3, "difference_as_percent_of_the_gap": -0.5}, "(+1/0)": {"VASP_eV": 3.02, "dft_eV": 3.09, "difference_as_percent_of_the_gap": 2.5}}, "search_by_charge": {"+4": "It found no state more than 0.05 eV lower.", "+3": "It found no state more than 0.05 eV lower.", "+2": "It found no state more than 0.05 eV lower.", "+1": "It found no state more than 0.05 eV lower.", "0": "It found a state 0.13 eV below its first run, with opposed moments and no net spin."}}, "g0w0": {"method": "Our DFT code ran G₀W₀ from r²SCAN, without spin–orbit coupling, on the host's own cell, with a k-mesh of 3×3×2, and on the defect's closed shells, with the supercell's 64 sites and one k-point. A closed shell's quasiparticle gives the level with the atoms held, and our own code corrects that for the cell's size, taking its charge as a point. VASP's energy of the relaxation that follows is added where an electron leaves, and subtracted where one arrives. A level that takes several electrons at once is the mean of its steps. These levels weren't converged in the cell's size or checked against measurements, and a d or f level can depend strongly on the functional from which G₀W₀ starts.", "host's_gap_eV": 3.21, "levels": {"(+4/+3)": {"r²SCAN's_level_as_percent_of_HSE06's_gap": 56, "G₀W₀'s_level_above_its_valence_band_eV": 1.65, "as_percent_of_its_gap": 51, "steps": [{"from_charge": 4, "to_charge": 3, "G₀W₀'s_level_with_the_atoms_held_eV": 2.42, "r²SCAN's_relaxation_energy_eV": 0.78}]}, "(+3/+2)": {"r²SCAN's_level_as_percent_of_HSE06's_gap": 62, "G₀W₀'s_level_above_its_valence_band_eV": 1.73, "as_percent_of_its_gap": 54, "steps": [{"from_charge": 2, "to_charge": 3, "G₀W₀'s_level_with_the_atoms_held_eV": 0.27, "r²SCAN's_relaxation_energy_eV": 1.46, "doubt": "Relaxed from its copy nearest the initial structure, the final state lies 0.08 eV higher in this supercell, so the relaxation energy is unsure by at least that difference."}]}, "(+2/+1)": {"r²SCAN's_level_as_percent_of_HSE06's_gap": 74, "G₀W₀'s_level_above_its_valence_band_eV": 2.33, "as_percent_of_its_gap": 73, "steps": [{"from_charge": 2, "to_charge": 1, "G₀W₀'s_level_with_the_atoms_held_eV": 3.1, "r²SCAN's_relaxation_energy_eV": 0.77}]}, "(+1/0)": {"r²SCAN's_level_as_percent_of_HSE06's_gap": 97, "doubt": "Our DFT code warned of this quasiparticle, or it mixes several of r²SCAN's orbitals.", "G₀W₀'s_level_above_its_valence_band_eV": 3.23, "as_percent_of_its_gap": 101, "steps": [{"from_charge": 0, "to_charge": 1, "G₀W₀'s_level_with_the_atoms_held_eV": 2.79, "r²SCAN's_relaxation_energy_eV": 0.43}]}}}}, "HSE06": {"method": {"name": "HSE06 supercell at one k-point, with the atoms relaxed from where r²SCAN left them after a search in PBEsol, and also from where the other hybrid did, and corrected for its size", "program": "Our DFT code, after the semilocal runs in VASP 6.6.1, with our own scripts for the search, the relaxations and the size correction", "known_error": "As it's run here, against 9 measured levels of interstitials (all in Si or Ge), this method was 0.13 eV off on average, or 12% of the gap (28% at worst), where guessing mid-gap is 26% off. Any that it didn't find in the gap (2) count as at its edge. That missed our pass mark, since it lacked over a fifth of the levels. It gave no value for 1 more. As it's run here, against 33 measured levels of 4d and 5d metals on a site (21 in Si or Ge), this method was 0.12 eV off on average, or 10% of the gap (32% at worst), and mostly too high, where guessing mid-gap is 26% off. Any that it didn't find in the gap (6) count as at its edge. That passed our mark. The tests of the method as it's run here weren't blind: the calculation, and our rules for which values count, were refined after results on those cases had been seen, though nothing was fitted to them."}, "values": {"host_band_gap_eV": 3.17, "stable_charges": null, "transition_levels": [{"charges": "+4/+3", "above_valence_band_eV": 1.51, "below_conduction_band_eV": 1.65}, {"charges": "+3/+2", "above_valence_band_eV": 1.7, "below_conduction_band_eV": 1.47}, {"charges": "+2/+1", "above_valence_band_eV": 2.19, "below_conduction_band_eV": 0.97}, {"charges": "+1/-2", "above_valence_band_eV": null, "below_conduction_band_eV": null}], "capture_of_a_carrier": {"charge_before": 4, "captures": "electron", "zero_phonon_line_eV": 1.65, "relaxation_energy_eV": 1.15, "mean_phonon_energy_meV": 58, "huang_rhys_factor": null, "classical_barrier_to_nonradiative_capture_eV": 0.06, "emission_peak_if_radiative_eV": null, "emission_width_at_300_K_eV": null}}}, "DD-RSH-CAM": {"method": {"name": "DD-RSH-CAM supercell at one k-point, with the atoms relaxed from where r²SCAN left them after a search in PBEsol, and also from where the other hybrid did, and corrected for its size", "program": "Our DFT code, after the semilocal runs in VASP 6.6.1, with our own scripts for the search, the relaxations and the size correction", "known_error": "As it's run here, against 9 measured levels of interstitials (all in Si or Ge), this method was 0.23 eV off on average, or 20% of the gap (54% at worst), and mostly too high, where guessing mid-gap is 26% off. Any that it didn't find in the gap (2) count as at its edge. That missed our pass mark, since it lacked over a fifth of the levels. It gave no value for 1 more. As it's run here, against 31 measured levels of 4d and 5d metals on a site (21 in Si or Ge), this method was 0.17 eV off on average, or 13% of the gap (32% at worst), and mostly too high, where guessing mid-gap is 25% off. Any that it didn't find in the gap (6) count as at its edge. That passed our mark. It gave no value for 2 more. The tests of the method as it's run here weren't blind: the calculation, and our rules for which values count, were refined after results on those cases had been seen, though nothing was fitted to them."}, "values": {"host_band_gap_eV": 3.86, "stable_charges": null, "transition_levels": [{"charges": "+4/+3", "above_valence_band_eV": 1.71, "below_conduction_band_eV": 2.15}, {"charges": "+3/+2", "above_valence_band_eV": 2.13, "below_conduction_band_eV": 1.73}, {"charges": "+2/+1", "above_valence_band_eV": 2.33, "below_conduction_band_eV": 1.53}]}}}, "explaining_quantities": {"about": "These are for the first supercell, and the charges that came out stable, except those whose energy is only an estimate. Each functional relaxes from the last one's structure, and stops once it's predicted to gain under 8 meV more (16 in r²SCAN, after its first step), so distances may be a few hundredths of an Å off its own minimum, or still the last one's. One k-point can split bonds that should be equal, by as much as 6% for a soft centre in a narrow gap, and so a splitting of that size doesn't show a real distortion. A guest's move off its site may be false too. Orbitals are Kohn–Sham ones at the supercell's one k-point, which misses the band edges, and count from that functional's own valence-band top with no correction for the cell's charge, so they aren't transition levels. The nearest atoms needn't all be bonded.", "host_band_edges_on_r²SCAN's_structure_with_the_mean_potentials_aligned": {"r²SCAN": {"valence_band_top_eV": 0.0, "conduction_band_bottom_eV": 2.1}, "HSE06": {"valence_band_top_eV": -0.67, "conduction_band_bottom_eV": 2.43}}, "host_static_permittivity_in_r²SCAN_principal_values": [10.3, 37.6, 60.6], "r²SCAN": {"moments_and_shares": "within VASP's atomic spheres", "by_charge": {"+4": {"nearest_atoms_Å": {"O": [1.97, 1.98, 1.98, 2.1, 2.11, 2.12]}, "largest_move_of_a_host_atom_Å": 0.36, "the_cell's_moment_μB": 0, "highest_filled_orbital": {"eV": 0.11, "percent_on_the_guest": 2}, "lowest_empty_orbital": {"eV": 1.79, "percent_on_the_guest": 40}}, "+3": {"nearest_atoms_Å": {"O": [2.0, 2.0, 2.1, 2.17, 2.21, 2.39]}, "largest_move_of_a_host_atom_Å": 0.32, "the_cell's_moment_μB": 1, "moment_on_the_guest_μB": 0.6, "highest_filled_orbital": {"eV": 0.58, "percent_on_the_guest": 46}, "lowest_empty_orbital": {"eV": 1.77, "percent_on_the_guest": 45}}, "+2": {"nearest_atoms_Å": {"O": [2.01, 2.02, 2.07, 2.07]}, "largest_move_of_a_host_atom_Å": 0.35, "the_cell's_moment_μB": 0, "highest_filled_orbital": {"eV": 0.64, "percent_on_the_guest": 67}, "lowest_empty_orbital": {"eV": 2.21, "percent_on_the_guest": 38}}, "+1": {"nearest_atoms_Å": {"O": [2.14, 2.14, 2.28, 2.35, 2.66]}, "largest_move_of_a_host_atom_Å": 0.21, "the_cell's_moment_μB": 1, "moment_on_the_guest_μB": 0.76, "highest_filled_orbital": {"eV": 1.22, "percent_on_the_guest": 57}, "lowest_empty_orbital": {"eV": 2.46, "percent_on_the_guest": 31}}, "0": {"nearest_atoms_Å": {"O": [2.1, 2.14, 2.45, 2.65]}, "largest_move_of_a_host_atom_Å": 0.22, "the_cell's_moment_μB": 0, "highest_filled_orbital": {"eV": 2.0, "percent_on_the_guest": 52}, "lowest_empty_orbital": {"eV": 2.24, "percent_on_the_guest": 18}}}}, "HSE06": {"moments_and_shares": "Hirshfeld's and Voronoi's, in our DFT code", "by_charge": {"+4": {"is_settled": false, "nearest_atoms_Å": {"O": [1.93, 1.93, 1.95, 2.09, 2.12, 2.14]}, "largest_move_of_a_host_atom_Å": 0.41, "the_cell's_moment_μB": 0, "highest_filled_orbital": {"eV": 0.1, "percent_on_the_guest": 1}, "lowest_empty_orbital": {"eV": 2.97, "percent_on_the_guest": 26}}, "+3": {"is_settled": false, "nearest_atoms_Å": {"O": [1.97, 1.99, 2.08, 2.15, 2.16]}, "largest_move_of_a_host_atom_Å": 0.36, "the_cell's_moment_μB": 1, "moment_on_the_guest_μB": 0.62, "highest_filled_orbital": {"eV": 0.35, "percent_on_the_guest": 35}, "lowest_empty_orbital": {"eV": 2.96, "percent_on_the_guest": 50}}, "+2": {"is_settled": false, "nearest_atoms_Å": {"O": [2.0, 2.01, 2.05, 2.06]}, "largest_move_of_a_host_atom_Å": 0.37, "the_cell's_moment_μB": 0, "highest_filled_orbital": {"eV": 0.55, "percent_on_the_guest": 56}, "lowest_empty_orbital": {"eV": 3.46, "percent_on_the_guest": 23}}, "+1": {"is_settled": false, "nearest_atoms_Å": {"O": [2.18, 2.19, 2.32, 2.38, 2.66]}, "largest_move_of_a_host_atom_Å": 0.18, "the_cell's_moment_μB": 1, "moment_on_the_guest_μB": 0.81, "highest_filled_orbital": {"eV": 1.18, "percent_on_the_guest": 74}, "lowest_empty_orbital": {"eV": 3.59, "percent_on_the_guest": 2}}, "-2": {"is_settled": false, "nearest_atoms_Å": {"O": [2.14, 2.48, 2.5, 2.59, 2.64]}, "largest_move_of_a_host_atom_Å": 0.16, "the_cell's_moment_μB": 0, "moment_on_the_guest_μB": 0.84, "highest_filled_orbital": {"eV": 2.66, "percent_on_the_guest": 0}, "lowest_empty_orbital": {"eV": 2.94, "percent_on_the_guest": 0}}}}, "DD-RSH-CAM": {"moments_and_shares": "Hirshfeld's and Voronoi's, in our DFT code", "by_charge": {"+4": {"is_settled": false, "nearest_atoms_Å": {"O": [1.9, 1.91, 1.92, 2.11, 2.14, 2.16]}, "largest_move_of_a_host_atom_Å": 0.46, "the_cell's_moment_μB": 0, "highest_filled_orbital": {"eV": 0.05, "percent_on_the_guest": 0}, "lowest_empty_orbital": {"eV": 3.82, "percent_on_the_guest": 14}}, "+3": {"is_settled": false, "nearest_atoms_Å": {"O": [1.94, 1.98, 2.07, 2.14, 2.19]}, "largest_move_of_a_host_atom_Å": 0.39, "the_cell's_moment_μB": 1, "moment_on_the_guest_μB": 0.67, "highest_filled_orbital": {"eV": -0.05, "percent_on_the_guest": 20}, "lowest_empty_orbital": {"eV": 3.86, "percent_on_the_guest": 27}}, "+2": {"is_settled": false, "nearest_atoms_Å": {"O": [2.01, 2.03, 2.04, 2.05, 2.48]}, "largest_move_of_a_host_atom_Å": 0.42, "the_cell's_moment_μB": 0, "highest_filled_orbital": {"eV": 0.35, "percent_on_the_guest": 51}, "lowest_empty_orbital": {"eV": 4.31, "percent_on_the_guest": 12}}, "+1": {"is_settled": false, "nearest_atoms_Å": {"O": [2.27, 2.28, 2.36, 2.43, 2.67, 2.76, 2.81]}, "largest_move_of_a_host_atom_Å": 0.16, "the_cell's_moment_μB": 1, "moment_on_the_guest_μB": 0.88, "highest_filled_orbital": {"eV": 1.07, "percent_on_the_guest": 76}, "lowest_empty_orbital": {"eV": 4.32, "percent_on_the_guest": 1}}, "-1": {"is_settled": false, "nearest_atoms_Å": {"O": [2.23, 2.53, 2.57, 2.57, 2.6, 2.72, 2.73, 2.77, 2.78]}, "largest_move_of_a_host_atom_Å": 0.16, "the_cell's_moment_μB": 1, "moment_on_the_guest_μB": -0.89, "highest_filled_orbital": {"eV": 2.54, "percent_on_the_guest": 0}, "lowest_empty_orbital": {"eV": 3.81, "percent_on_the_guest": 0}}, "-2": {"is_settled": false, "nearest_atoms_Å": {"O": [2.2, 2.54, 2.59, 2.6, 2.61, 2.7, 2.71]}, "largest_move_of_a_host_atom_Å": 0.14, "the_cell's_moment_μB": 0, "moment_on_the_guest_μB": 0.88, "highest_filled_orbital": {"eV": 2.86, "percent_on_the_guest": 0}, "lowest_empty_orbital": {"eV": 3.64, "percent_on_the_guest": 0}}}}}, "structure": {"host": {"relaxed_in": "r²SCAN", "relaxed_by": "our DFT code", "cell": {"a": 5.285, "b": 5.195, "c": 7.74, "beta": 91.36}, "sites": [["W", "4e", 0.2458, 0.2352, 0.2141], ["O", "4e", 0.0393, 0.5369, 0.2825], ["O", "4e", 0.2482, 0.1853, 0.494], ["O", "4e", 0.469, 0.5314, 0.7175]], "starting_structure": "a calculated one from the Materials Project"}, "defect_in_r²SCAN": {"supercell_vectors_Å": [[0.0, -10.39, 0.0], [10.571, 0.0, 0.012], [5.093, -5.195, 7.743]], "the_16_nearest_atoms_from_the_guest_by_charge_Å": {"+4": [["O", -0.42, 0.96, 1.67], ["O", -1.85, 0.5, -0.49], ["O", -0.91, -1.45, 1.0], ["O", 0.65, 1.96, -0.42], ["O", 1.6, -0.93, 1.0], ["O", -0.28, -0.98, -1.87], ["W", -2.19, -0.01, 1.8], ["W", 0.7, -2.72, 1.23], ["W", -2.06, 0.03, -2.31], ["W", 0.59, 2.78, 1.27], ["O", 0.78, -3.04, -0.48], ["O", 2.18, 1.58, 1.75], ["O", -0.75, 1.47, -2.8], ["O", 2.25, -1.43, -2.15], ["O", 3.39, 0.38, -0.45], ["O", 1.96, 1.21, -2.71]], "+3": [["O", -1.89, 0.49, -0.41], ["O", -0.45, 1.0, 1.68], ["O", -0.29, -0.94, -1.86], ["O", 1.61, -0.92, 1.11], ["O", -0.99, -1.49, 1.3], ["O", 0.63, 2.27, -0.41], ["W", -2.2, 0.15, 1.88], ["W", 0.46, -2.68, 1.35], ["O", 0.62, -2.97, -0.37], ["W", -2.11, 0.09, -2.23], ["W", 0.79, 2.72, 1.33], ["O", 2.15, 1.6, 1.73], ["O", -0.8, 1.55, -2.67], ["O", 2.22, -1.43, -2.04], ["O", 1.9, 1.21, -2.55], ["O", 3.37, 0.38, -0.35]], "+2": [["O", -0.33, -1.89, -0.61], ["O", 0.69, 1.48, 1.19], ["O", 1.99, 0.03, -0.56], ["O", -1.44, -0.59, 1.37], ["O", 1.2, -1.22, 1.9], ["W", -0.47, -2.41, 1.21], ["W", 2.22, 0.25, 1.73], ["O", -2.0, 1.94, 1.09], ["O", -1.48, 1.47, -2.26], ["O", 0.76, -0.77, -2.89], ["O", -3.08, 0.08, -0.56], ["O", 1.1, 1.84, -2.37], ["W", -0.55, 3.01, 1.09], ["W", 2.3, 0.48, -2.32], ["O", -0.38, 3.28, -0.63], ["O", -1.91, -1.16, -2.73]], "+1": [["O", -0.29, -2.06, -0.48], ["O", 0.81, 1.44, 1.36], ["O", 2.25, -0.07, -0.38], ["O", -1.42, -0.77, 1.71], ["O", 1.24, -1.28, 1.98], ["W", -0.37, -2.46, 1.31], ["O", -1.36, 1.36, -2.06], ["O", -1.9, 1.82, 1.29], ["O", 0.88, -0.87, -2.67], ["W", 2.3, 0.18, 1.85], ["O", -2.95, -0.04, -0.37], ["O", 1.22, 1.73, -2.14], ["W", -0.43, 2.9, 1.28], ["W", 2.42, 0.35, -2.11], ["O", -0.29, 3.21, -0.45], ["O", -1.8, -1.26, -2.56]], "0": [["O", 1.15, -0.59, 1.65], ["O", -1.06, -0.6, -1.76], ["O", -1.54, -1.01, 1.62], ["O", 1.69, -1.04, -1.75], ["O", 0.04, -2.65, -0.04], ["W", 0.14, -2.07, -1.7], ["O", 0.07, 2.76, -0.02], ["O", -2.71, 0.81, -0.11], ["O", -1.13, 1.58, 2.07], ["O", 2.8, 0.8, -0.09], ["O", 1.19, 1.54, -2.17], ["W", 0.03, -2.16, 2.15], ["W", -2.7, 0.45, 1.62], ["W", 2.74, 0.5, 1.65], ["O", 1.54, 2.0, 2.08], ["O", -1.44, 1.99, -2.22]]}}}, "notes": {"on all the methods": ["Charges from +4 to −2 were calculated, in a supercell of 64 atoms whose images lie 10.4 Å apart. There, at one mean-value k-point, away from Γ, VASP relaxed 231 defect structures with PBEsol, and then, with r²SCAN, the best at each charge that the defect held. A relaxation stops, often at its first step in the second functional, once it is predicted to gain under 4 meV more in the first or 8 meV in the second (16 after its first step), and that gain is counted. One that runs out of steps may have up to 50 meV left. The size correction (after Kumagai and Oba) uses a static permittivity of 10 to 61 by axis. Of the structures in PBEsol, 168 began from random places, at charges of +4, +3, +2, +1, 0, −1 and −2, and 39 of these came to no usable end. An earlier best structure at each such charge was also relaxed further in PBEsol, towards a tolerance of 0.2 meV. Where PBEsol left other forms near the best there, the lowest few were relaxed in r²SCAN too. Last, four in PBEsol began from the best structure of a nearby charge. That stage, with its finds carried to nearby charges, lowered the first supercell's own state by 0.13 eV at +4, 0.06 eV at +3 and 0.05 eV at 0.", "With r²SCAN, VASP also ran the states that are stable or nearly so in a larger supercell, of 160 atoms whose images lie 13.9 Å apart, but at a charge of 0, a filled level lies too near an empty one there to be sure that it holds its electrons. So they all keep the first cell's energies, of which that state's is less sure than usual.", "No charge more positive than +4 was calculated, though it may reach one, so a level may be missing, and the formation energy too high.", "Only its likeliest places and some random ones were calculated, so a lower one may have been missed.", "A guest that takes a host atom's site, and leaves that atom between the others, can count as this defect too, but the search often misses such forms. The values aren't compared with those of the two as separate defects, which may cost less.", "Only the nearest neighbours are listed, so longer bonds may be left out.", "Every value leaves out spin–orbit coupling, which in r²SCAN narrows the host's gap by 0.05 eV (2%).", "The host was relaxed with its symmetry kept. On a coarser k-mesh that both codes took, VASP's gap with the supercell's PAW files differs from our DFT code's in HSE06 by −0.182 eV (−5.9%), and in DD-RSH-CAM by −0.275 eV (−7.0%). The conduction-band bottom is set by our DFT code's gap, so depths below it from VASP's cells would change by as much against VASP's own.", "DD-RSH-CAM's share of exact exchange comes from the electronic permittivity in r²SCAN, and wasn't made self-consistent. Fitted to the screening in the random-phase approximation on r²SCAN's bands, its inverse range is 1.33 Å⁻¹.", "The search can still miss a lower structure. In 91 settled defects of a random sample, twelve further random starting structures at each charge that they held lowered the least energy at some Fermi level by over 0.1 eV in 11, in r²SCAN's first supercell. The median of those falls was 0.4 eV (17% of the gap), and the largest 1.9 eV. Counting unstable charges too, 27 of 424 states fell by over 0.1 eV. This record's search had one more round than was tested there, and how often that still misses a structure wasn't measured.", "At a charge of +4, +3 and 0, the search's last stage replaced its earlier state, for a gain of under 0.5 eV. That earlier state could still be the lower in a larger supercell or a hybrid.", "To scale any error here, 0.1 eV is 3.2% of this crystal's gap in HSE06. The tests and other runs of ours that the methods' notes cite mostly used earlier builds of the programs."], "on r²SCAN": ["At a charge of 0, r²SCAN in our DFT code has a state with opposed moments and no net spin that lies 0.13 eV lower on the same structure. It has a carrier in a wide orbital, which that functional's narrow gap favours, so it may be false.", "Aligned by the mean electrostatic potential, HSE06's valence-band top lies 0.67 eV below r²SCAN's, and its conduction-band bottom 0.33 eV above r²SCAN's, whose gap is 2.10 eV with the supercell's settings. Unless it is said below, a deep level stays put while those edges move, so its depth changes by that edge's shift.", "No negative state was found to be stable in the gap (though the crossing (0/−2) lies only 0.05 eV inside the conduction band).", "At a charge of +2, it has 4 O at 2.01 to 2.07 Å. At a charge of +1, with one unpaired electron and 75% of the atoms' spin on one Pd, it has 4 O at 2.14 to 2.35 Å. At a charge of +3, with one unpaired electron and 61% of the atoms' spin on one Pd, it has 6 O at 2.00 to 2.39 Å. At a charge of +4, it has 6 O at 1.97 to 2.12 Å. At a charge of 0, it has 3 O at 2.10 to 2.45 Å.", "At a charge of −2 it or the atoms near it can rearrange, but the best such structure that was found misses being stable by 0.09 eV where it comes nearest: it has 6 O at 2.22 to 2.69 Å.", "At a charge of +3 the defect can capture a hole from the valence-band top, which frees 1.73 eV. The atoms then move, by 9.4 amu^½ Å in mass-weighted distance, and give 1.33 eV to phonons, so the emission peaks at 0.40 eV. Of that relaxation, 0.49 eV is the correction for the cell's size, mostly for the ions' polarisation beyond it. The motion and its forces are only those within the cell. By the forces that set off that motion, the phonons' mean energy is 46 meV. That makes the band 0.58 eV wide at half its height in the cold, and 0.69 eV at 300 K. The two states' parabolas cross 0.03 eV up, which is the classical barrier to capture without light. Any error in HSE06's gap passes into these energies. Stiff modes rule the phonons' mean energy, and far softer ones the atoms' motion, so that Huang–Rhys factor can't be trusted. This isn't the light of a transition within Pd's own d or f shells, which wasn't calculated. By these energies so much of what the capture frees goes to phonons that it would hardly give light, so its peak and width are only for information. The hole is taken from its band's edge, though by this method it first traps itself in this crystal, by 0.39 eV, which would lower the zero-phonon line by as much. In our tests of an earlier version of this method in GaN, emission peaks were 0.15 to 0.9 eV too low, or 4 to 26% of its gap.", "Where Pd has a partly filled d or f shell, its levels are less sure, since r²SCAN misplaces such a shell. At a charge of −2 the search's last stage found a form 0.4 eV lower in PBEsol. It isn't counted, since it moved atoms too far out for this cell, may have distorted the crystal as a whole, or didn't settle in r²SCAN, so such a state isn't ruled out, and the energy and levels at that charge may be off by as much.", "At a charge of −2 a lower form was found that couldn't be counted, and it may be stable.", "These numbers aren't settled, and are only for information. In mid-gap the formation energy came out at −0.19 eV.", "With the Fermi level less than 1.60 eV above the valence-band top its energy is below zero, so it would form until it had pushed the Fermi level back.", "At a charge of −1, where it isn't stable, the last carriers may be the band's own, which only so small a cell holds near the defect. The level (+1/0) lies inside r²SCAN's own conduction band, and would leave the gap if it moved with that edge to HSE06's. The charge +3 is stable by only 0.10 eV, which is within this method's error, so it may not be stable at all. In such a compound of W, HSE06's gap may be too wide as well as too narrow, and the levels' depths err with it. The edges' error also passes into the formation energies of charged states, and of those with a shallow or localised carrier.", "The chemical potentials rest on energies at 0 K in r²SCAN, by our DFT code, of the elements, the host and any competing phases, each relaxed within its symmetry and searched for lower magnetic states in small cells. Those phases were picked from lists of known and predicted crystals by earlier calculations and learned potentials' estimates, so one may have been missed. Unmeasured cells that seem to be only the host with a little of the guest weren't counted."], "on HSE06": ["Our DFT code then relaxed the perfect cell and eight of the defect's structures in HSE06, on the same lattice. The perfect cell's atoms moved by up to 0.07 Å, which gained 0.30 eV, and the defect's structures were given the same moves beforehand. The valence-band top and the gap of 3.17 eV are HSE06's by our DFT code for the crystal's own cell, whose atoms were relaxed likewise, but on a k-mesh and with its symmetry kept. That widened the gap by 0.06 eV.", "At each structure's end our DFT code searched for a lower electronic state, with the net spin free. The atoms were held in that search, so it can miss a state that is lower only once they have moved. At a charge of −2 the state that counts is that search's, with opposed moments and no net spin, and lies 0.43 eV below the state with no net spin from which the search began, which is part of its gain on relaxing.", "At a charge of −1 the defect was also relaxed from the structure and spin that it has in DD-RSH-CAM, which gave no clearly lower state that it holds tightly.", "As the Fermi level rises through the gap, the defect's charge seems to go from +4 to +3, then +2, then +1, then −2. (+4/+3) lies 1.51 eV above the valence-band top and 1.65 eV below the conduction-band bottom. (+3/+2) lies 1.70 eV above the valence-band top and 1.47 eV below the conduction-band bottom. (+2/+1) lies 2.19 eV above the valence-band top and 0.97 eV below the conduction-band bottom. (+1/−2) isn't settled: at a charge of 0, a further electron may well be held like the one before it, but this method can't show by how much. Whatever that state's energy, the charges +1 and −1 cross 2.93 eV above the valence-band top and 0.23 eV below the conduction-band bottom, so the donor level is at least that deep. The charge of −2 may not be stable at all, since the state at a charge of 0 may lie lower.", "Counting from the valence-band top, the study from r²SCAN's energies, in HSE06's gap of 3.10 eV on r²SCAN's structure, has (+4/+3) at 1.73 eV; (+3/+2) at 1.92 eV; (+2/+1) at 2.31 eV; (+1/0) at 3.02 eV.", "At a charge of +2, it has 4 O at 2.00 to 2.06 Å. At a charge of +3, with one unpaired electron and 61% of the atoms' spin on one Pd, it has 5 O at 1.97 to 2.16 Å. At a charge of +1, with one unpaired electron and 80% of the atoms' spin on one Pd, it has 5 O at 2.18 to 2.66 Å. At a charge of +4, it has 6 O at 1.93 to 2.14 Å. At a charge of −2, it has 4 O at 2.14 to 2.59 Å.", "At a charge of 0 it can rearrange, but the best such structure that was found misses being stable by 0.42 eV where it comes nearest: it has 5 O at 2.23 to 2.69 Å and 1 W at 2.65 Å.", "The defect's own relaxation in HSE06 gained 0.15 eV at +4, 0.13 eV at +3, 0.09 eV at +2, 0.05 eV at +1, 0.18 eV at 0, 0.28 eV at −1 and 0.53 eV at −2. At a charge of −2 a carrier has a wide orbital, which in so small a cell gains up to 0.15 eV too much by exchange with itself, so it may be bound that much less.", "At a charge of +4 the defect can capture an electron from the conduction-band bottom, which frees 1.65 eV. The atoms then move, by 10.3 amu^½ Å in mass-weighted distance, and give 1.15 eV to phonons, so the emission peaks at 0.50 eV. Of that relaxation, 0.12 eV is the correction for the cell's size, mostly for the ions' polarisation beyond it. The motion and its forces are only those within the cell. By the forces that set off that motion, the phonons' mean energy is 58 meV. That makes the band 0.61 eV wide at half its height in the cold, and 0.68 eV at 300 K. The two states' parabolas cross 0.06 eV up, which is the classical barrier to capture without light. Any error in HSE06's gap passes into these energies. Stiff modes rule the phonons' mean energy, and far softer ones the atoms' motion, so that Huang–Rhys factor can't be trusted. This isn't the light of a transition within Pd's own d or f shells, which wasn't calculated. By these energies so much of what the capture frees goes to phonons that it would hardly give light, so its peak and width are only for information. This hybrid's light, as it's calculated here, wasn't checked against measurement.", "Where Pd has a partly filled d or f shell, its levels are less sure, since its starting structures and spins come from semilocal functionals, and a hybrid too can misplace such a shell. At a charge of −2 the search's last stage found a form 0.4 eV lower in PBEsol. It isn't counted, since it moved atoms too far out for this cell, may have distorted the crystal as a whole, or didn't settle in r²SCAN, so such a state isn't ruled out, and the energy and levels at that charge may be off by as much.", "These further numbers aren't settled. By HSE06's own states, at +4, +3, +2, +1, 0, −1 and −2, (+1/−2) lies 0.24 eV below the conduction-band bottom, and (+1/0) lies 0.18 eV inside the conduction band. The energy of so spread an electron depends on the cell. At its one k-point, the perfect crystal's lowest empty level lies 0.39 eV above the conduction-band bottom, and the electron gains up to 0.15 eV by exchange with itself.", "The charge +3 is stable by only 0.09 eV, which is within this method's error, so it may not be stable at all. In such a compound of W, HSE06's gap may be too wide as well as too narrow, and the levels' depths err with it."], "on DD-RSH-CAM": ["Our DFT code then relaxed the perfect cell and eight of the defect's structures in DD-RSH-CAM, on the same lattice. The perfect cell's atoms moved by up to 0.16 Å, which gained 1.24 eV, and the defect's structures were given the same moves beforehand. The valence-band top and the gap of 3.86 eV are DD-RSH-CAM's by our DFT code for the crystal's own cell, whose atoms were relaxed likewise, but on a k-mesh and with its symmetry kept. That narrowed the gap by 0.04 eV. DD-RSH-CAM's share of exact exchange falls from 100% at short range to 19% at long range, which is the inverse of the crystal's electronic permittivity, and is half way between at 0.4 Å. Where a band edge is made of d levels whose shell isn't full, DD-RSH-CAM's gap can be far too wide: by 1 to 3 eV in the monoxides from MnO to NiO (Liu et al., 2020, J. Phys.: Condens. Matter 32, 015502). In our tests it is 0.7 eV too wide in TiO₂, whose shell is empty, and in LiCoO₂, whose cobalt has no moment, it is 6.5 eV where HSE06 gives 4.2.", "A charge of −1 or −2 isn't counted, since its last carriers may belong to the host, and stay near the defect only in so small a cell. But it may be a real state of the defect.", "At each structure's end our DFT code searched for a lower electronic state, with the net spin free. The atoms were held in that search, so it can miss a state that is lower only once they have moved. At a charge of −2 the state that counts is that search's, with opposed moments and no net spin, and lies 0.96 eV below the state with no net spin from which the search began, which is part of its gain on relaxing.", "At a charge of −1 the defect was also relaxed from the structure and spin that it has in HSE06, which gave no clearly lower state that it holds tightly.", "As the Fermi level rises through the gap, the defect's charge seems to go from +4 to +3, then +2, then +1, then −1, then −2. (+4/+3) lies 1.71 eV above the valence-band top and 2.15 eV below the conduction-band bottom. (+3/+2) lies 2.13 eV above the valence-band top and 1.73 eV below the conduction-band bottom. (+2/+1) lies 2.33 eV above the valence-band top and 1.53 eV below the conduction-band bottom. (+1/−1) isn't settled: at a charge of 0, a further electron may well be held like the one before it, but this method can't show by how much. Whatever that state's energy, the charges +1 and −1 cross 3.29 eV above the valence-band top and 0.57 eV below the conduction-band bottom, so the donor level is at least that deep. The charge of −1 may not be stable at all, since the state at a charge of 0 may lie lower. (−1/−2) isn't settled, and came out 3.42 eV above the valence-band top and 0.44 eV below the conduction-band bottom.", "Counting from the valence-band top, the study from r²SCAN's energies, in HSE06's gap of 3.1 eV, has (+4/+3) at 1.73 eV; (+3/+2) at 1.92 eV; (+2/+1) at 2.31 eV; (+1/0) at 3.02 eV. That puts (+4/+3) 1.38 eV, (+3/+2) 1.19 eV, (+2/+1) 0.79 eV and (+1/0) 0.09 eV below HSE06's conduction-band bottom.", "At a charge of +2, it has 4 O at 2.01 to 2.05 Å. At a charge of +3, with one unpaired electron and 64% of the atoms' spin on one Pd, it has 5 O at 1.94 to 2.19 Å. At a charge of +1, with one unpaired electron and 86% of the atoms' spin on one Pd, it has 6 O at 2.27 to 2.76 Å. At a charge of +4, it has 6 O at 1.90 to 2.16 Å. At a charge of −1, with one unpaired electron, it has 5 O at 2.23 to 2.60 Å.", "The defect's own relaxation in DD-RSH-CAM gained 0.44 eV at +4, 0.39 eV at +3, 0.35 eV at +2, 0.17 eV at +1, 0.36 eV at 0, 0.45 eV at −1 and 1.16 eV at −2.", "At a charge of +2 the defect can capture a hole from the valence-band top, which frees 2.13 eV. Its luminescence isn't settled, since in one parabola the forces would account for under half of the relaxation within the cell (as where a bond forms or breaks, or more rarely where one k-point sets the two states' unlike orientations apart in energy). The atoms then move, by 17.2 amu^½ Å in mass-weighted distance. Any error in DD-RSH-CAM's gap passes into these energies. The two charges' structures weren't found in matching places and orientations, and copies that are alike in the crystal can differ in energy in this supercell at its one k-point. So the final state was relaxed again from its copy nearest the initial structure, and ended 0.07 eV higher.", "Where Pd has a partly filled d or f shell, its levels are less sure, since its starting structures and spins come from semilocal functionals, and a hybrid too can misplace such a shell. At a charge of −2 the search's last stage found a form 0.4 eV lower in PBEsol. It isn't counted, since it moved atoms too far out for this cell, may have distorted the crystal as a whole, or didn't settle in r²SCAN, so such a state isn't ruled out, and the energy and levels at that charge may be off by as much.", "These further numbers aren't settled. By DD-RSH-CAM's own states, at +4, +3, +2, +1, 0, −1 and −2, (+1/0) lies 0.33 eV inside the conduction band.", "The charge +2 is stable by only 0.10 eV, which is within this method's error, so it may not be stable at all."]}, "run_times": ["HSE06 single point, with a search for lower states, in our DFT code, 2 runs (64 to 65 atoms): 390 to 672 s each on 8 vCPUs (AMD EPYC).", "HSE06 relaxation, with a search for lower states, in our DFT code, 10 runs (64 to 65 atoms): 168 to 4,386 s each on 8 vCPUs (AMD EPYC, Intel Xeon).", "HSE06 band edges of the host in our DFT code (16 atoms): 20 s on 16 vCPUs (AMD EPYC).", "HSE06 relaxation of the host's own cell in our DFT code (16 atoms): 77 s on 8 vCPUs (AMD EPYC).", "HSE06 band edges of the host in our DFT code (16 atoms): 58 s on 8 vCPUs (Intel Xeon).", "DD-RSH-CAM single point, with a search for lower states, in our DFT code, 2 runs (64 to 65 atoms): 540 to 702 s each on 8 vCPUs (AMD EPYC).", "DD-RSH-CAM relaxation, with a search for lower states, in our DFT code, 11 runs (64 to 65 atoms): 377 to 5,298 s each on 8 vCPUs (AMD EPYC, Intel Xeon).", "DD-RSH-CAM band edges of the host in our DFT code (16 atoms): 30 s on 16 vCPUs (AMD EPYC).", "DD-RSH-CAM relaxation of the host's own cell in our DFT code (16 atoms): 395 s on 8 vCPUs (Intel Xeon).", "DD-RSH-CAM band edges of the host in our DFT code (16 atoms): 154 s on 8 vCPUs (Intel Xeon).", "HSE06 single point of a reference in our DFT code (1 atoms): 21 s on 8 vCPUs (AMD EPYC).", "r²SCAN single point, with a search for lower states, in our DFT code, 6 runs (64 to 65 atoms): 47 to 224 s each on 8 vCPUs (Intel Xeon).", "r²SCAN single point of a reference in our DFT code (1 atoms): 3 s on 8 vCPUs (AMD EPYC).", "G₀W₀ of the host in our DFT code (16 atoms): 9 s on 16 vCPUs (AMD EPYC).", "G₀W₀ of a doped supercell in our DFT code, 3 runs (65 atoms): 67 to 90 s each on 16 vCPUs (AMD EPYC)."]}